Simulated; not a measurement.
{"formula": "WO3", "space_group": "P2_1/c", "property": "elastic stiffness", "method": {"name": "r²SCAN, from the stresses under small strains with the atoms relaxed, at 0 K", "program": "dft", "known_error": "In our tests of r²SCAN on semiconductors and insulators without moments, the bulk modulus was typically 6% from the measured one (167 crystals), and the shear modulus 4%, mostly too high (57)."}, "notes": ["The values leave out spin–orbit coupling.", "The remaining notes are on the crystal's structure and ground state.", "The gap in r²SCAN is typically 20 to 30% too narrow, by our tests."], "caution": "Some of these results are doubtful; see the notes after them.", "structure": {"cell": {"a": 7.341, "b": 7.554, "c": 10.603, "beta": 133.12}, "sites": [["W", "4e", 0.0331, 0.0301, 0.2807], ["W", "4e", 0.4688, 0.5255, 0.7168], ["O", "4e", 0.0229, 0.2406, 0.7353], ["O", "4e", 0.2134, 0.0106, 0.9951], ["O", "4e", 0.2238, 0.0355, 0.5055], ["O", "4e", 0.2787, 0.5339, 0.2787], ["O", "4e", 0.2801, 0.5336, 0.7807], ["O", "4e", 0.5026, 0.7405, 0.2206]], "relaxed_in": "r²SCAN", "starting_structure": "a measured one from the Crystallography Open Database"}, "values": {"bulk_modulus_GPa": null, "shear_modulus_GPa": null, "young_modulus_GPa": null, "poisson_ratio": null, "elastically_stable": null, "elastic_constants_GPa": null, "density_g_per_cm3": 7.18}, "measured": ["Measured: density 7.16 g/cm³.", "Measured: density 7.16 g/cm³ (crystalline, approximate).", "Measured: density 7.2 g/cm³ (monoclinic)."], "ground_state": {"method": "r²SCAN", "program": "dft", "energy_above_hull_meV_per_atom": 0, "magnetic_order": "none"}, "notes_on_the_results": {"notes": ["A strain of about 1% moves atoms by up to 0.32 Å, too far for the stresses to be taken as linear in it, so there are no reliable elastic constants. The crystal is very soft along that motion, or unstable. Atoms of the site O3, counting that element's sites in the structure's order, move furthest, one of them roughly along b, under the strain ε₅ = −1.5%, ε₆ = +1.5% (x along a and y in the plane of a and b).", "A linear fit to the stresses all the same gives, in GPa, C₁₁ = 139, C₁₂ = 11.2, C₁₃ = 4.8, C₂₂ = 86.1, C₂₃ = 23.6, C₃₃ = 81.0, C₄₄ = 52.2, C₅₅ = 12.2, C₆₆ = 70.1, C₁₅ = 3.0, C₂₅ = 23.4, C₃₅ = 16.4, C₄₆ = −2.1 (atoms relaxed under strains of about 1%, x along a and y in the plane of a and b). Hill's mean of those gives a bulk modulus of 30.7 GPa and a shear modulus of 30.2 GPa. These numbers may be far off, and don't count as results."]}, "run_times": {"this_property": ["r²SCAN relaxation in a fixed cell for the elastic constants, 8 runs (32 atoms, 48 k-points): from 20 s (6 steps) to 62 s (11 steps) on 16 vCPUs (AMD EPYC), summing to 4.5 min."]}}